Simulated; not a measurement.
{"material": "amorphous Hf₀.₅Zr₀.₅O₁.₇₁N₀.₁₉ on 4H-SiC", "family": "amorphous insulators on GaN and silicon carbide", "design": {"channel": "4H-SiC", "host": "Zr", "guest": "Hf", "share": 0.5, "nitrogen": 0.1}, "what": "one periodic stack of amorphous Hf₀.₅Zr₀.₅O₁.₇₁N₀.₁₉ and 4H-SiC(0001), with two interfaces", "formula": "Hf16Zr16C120H24N8O64Si120", "method": "Quenched from the melt with the learned potential PET-MAD, and partly relaxed in r²SCAN with the channel's inner planes held. The barriers use this stack's line-up, HSE06 edges for the channel, and dielectric-dependent PBE0 edges for the vibrating glass. The channel is two mirrored halves, whose backs are capped with hydrogen and face each other across a gap.", "check_against_measurements": {"summary": "Barriers for holes were compared with 18 photoemission values from three groups, mostly of simple oxides on GaN. A change of insulator within one group's values was 0.63 eV off, against 1.03 eV for predicting no change, but among the metal oxides alone it was hardly better than predicting no change. Barriers for electrons failed the same check (1.6 eV off, no better than no change), and oxynitrides, the interface's own dipole and the other properties are unchecked.", "properties": {"barrier for holes": {"bar": "missed, with an error in a change of 0.63 eV, where 0.5 was allowed and predicting no change gives 1.03", "least_change_taken_as_resolved": "0.65 eV"}}, "failed": {"barrier for electrons": "an error in a change of 1.63 eV, against a bar of 0.50 and 1.60 for predicting no change"}}, "known_limit": "Against 12 measured cases on GaN and SiC, ten of this method's conduction edges were within about 0.8 eV, as often high as low. MgO's was about 3 eV too low, and that of an oxide of Al and Ti 1.5 eV too high. So a change in the barrier for electrons between insulators was no better than predicting none.", "caveats": ["By our own rule, a cell is partly crystallised if its cations' strongest Bragg peak is over half a perfect crystal's. Glassy ones have 0.15 to 0.4 of it, and some lie between.", "The hybrid's gaps of these glasses can miss those of real films by about 2 eV either way. Silica's is 9.9 eV against a measured 8.9 (Afanas'ev and Stesmans, 2000), and MgO's barriers on GaN are 2.3 eV for holes and 0.1 for electrons, against a measured 1.2 and 2.8 (Supardan and colleagues, 2019)."], "against_photoemission": "This very pair wasn't compared. In the check's Al₂Hf₂O₇ on 4H-SiC, the insulator's conduction edge over the channel's valence edge is 0.24 eV below one group's measured value, and the barrier for holes is 1.01 eV above one group's measured value. In the check's HfO₂ on 4H-SiC, the insulator's conduction edge over the channel's valence edge is 0.23 eV above one group's measured value, and the barrier for holes is 0.57 eV above one group's measured value. Nitrogen moves the valence edge, and this design may miss by another amount.", "quench_ps": 13.8, "partly_crystallised": false, "strongest_bragg_peak_of_the_cations": 0.232, "barriers_ev": {"electrons": 0.6, "holes": 1.142}, "r2scan_gap_at_one_k_point_ev": 2.274, "largest_force_left_ev_angstrom": 0.104, "structure_from_learned_potential": {"lattice_angstrom": [[9.228, 5.328, 0.0], [-9.228, 5.328, 0.0], [0.0, 0.0, 43.829]], "sites_fractional": [["Si", 0.0005, 0.5043, 0.6243], ["Si", 0.1658, 0.8332, 0.6247], ["Si", 0.9977, 0.9989, 0.6245], ["Si", 0.162, 0.3345, 0.6237], ["Si", 0.3295, 0.6677, 0.6245], ["Si", 0.3278, 0.1664, 0.6262], ["Si", 0.4977, 0.5056, 0.6269], ["Si", 0.6641, 0.833, 0.625], ["Si", 0.4994, 0.0036, 0.6253], ["Si", 0.6692, 0.34, 0.6267], ["Si", 0.8287, 0.6665, 0.6267], ["Si", 0.8334, 0.1676, 0.6233], ["C", 0.1664, 0.6692, 0.6099], ["C", 0.332, 0.0021, 0.6114], ["C", 0.1634, 0.1665, 0.6106], ["C", 0.3316, 0.502, 0.6108], ["C", 0.4987, 0.8358, 0.6112], ["C", 0.4983, 0.3354, 0.6132], ["C", 0.6647, 0.6679, 0.611], ["C", 0.8313, 0.9993, 0.6107], ["C", 0.6663, 0.1711, 0.6116], ["C", 0.8322, 0.5031, 0.6109], ["C", 0.9979, 0.8323, 0.6115], ["C", 0.9969, 0.335, 0.6098], ["Si", 0.1666, 0.6672, 0.5674], ["Si", 0.3331, 0.0005, 0.568], ["Si", 0.1663, 0.1665, 0.5677], ["Si", 0.3336, 0.5005, 0.5678], ["Si", 0.4997, 0.8335, 0.5679], ["Si", 0.4999, 0.3339, 0.5688], ["Si", 0.6661, 0.6665, 0.5681], ["Si", 0.8331, 0.9996, 0.5675], ["Si", 0.6665, 0.1679, 0.568], ["Si", 0.8328, 0.5005, 0.568], ["Si", 0.9994, 0.8327, 0.568], ["Si", 0.9994, 0.3337, 0.5672], ["C", 0.1667, 0.5, 0.5536], ["C", 0.3333, 0.8333, 0.5536], ["C", 0.1667, 1.0, 0.5536], ["C", 0.3333, 0.3333, 0.5536], ["C", 0.5, 0.6667, 0.5536], ["C", 0.5, 0.1667, 0.5536], ["C", 0.6667, 0.5, 0.5536], ["C", 0.8333, 0.8333, 0.5536], ["C", 0.6667, 1.0, 0.5536], ["C", 0.8333, 0.3333, 0.5536], ["C", 0.0, 0.6667, 0.5536], ["C", 0.0, 0.1667, 0.5536], ["Si", 0.1667, 0.5, 0.5104], ["Si", 0.3333, 0.8333, 0.5104], ["Si", 0.1667, 1.0, 0.5104], ["Si", 0.3333, 0.3333, 0.5104], ["Si", 0.5, 0.6667, 0.5104], ["Si", 0.5, 0.1667, 0.5104], ["Si", 0.6667, 0.5, 0.5104], ["Si", 0.8333, 0.8333, 0.5104], ["Si", 0.6667, 1.0, 0.5104], ["Si", 0.8333, 0.3333, 0.5104], ["Si", 0.0, 0.6667, 0.5104], ["Si", 0.0, 0.1667, 0.5104], ["C", 0.1667, 0.6667, 0.496], ["C", 0.3333, 0.0, 0.496], ["C", 0.1667, 0.1667, 0.496], ["C", 0.3333, 0.5, 0.496], ["C", 0.5, 0.8333, 0.496], ["C", 0.5, 0.3333, 0.496], ["C", 0.6667, 0.6667, 0.496], ["C", 0.8333, 0.0, 0.496], ["C", 0.6667, 0.1667, 0.496], ["C", 0.8333, 0.5, 0.496], ["C", 0.0, 0.8333, 0.496], ["C", 0.0, 0.3333, 0.496], ["Si", 0.1667, 0.6667, 0.4529], ["Si", 0.3333, 0.0, 0.4529], ["Si", 0.1667, 0.1667, 0.4529], ["Si", 0.3333, 0.5, 0.4529], ["Si", 0.5, 0.8333, 0.4529], ["Si", 0.5, 0.3333, 0.4529], ["Si", 0.6667, 0.6667, 0.4529], ["Si", 0.8333, 0.0, 0.4529], ["Si", 0.6667, 0.1667, 0.4529], ["Si", 0.8333, 0.5, 0.4529], ["Si", 0.0, 0.8333, 0.4529], ["Si", 0.0, 0.3333, 0.4529], ["C", 1.0, 0.5, 0.4387], ["C", 0.1667, 0.8333, 0.4387], ["C", 0.0, 0.0, 0.4387], ["C", 0.1667, 0.3333, 0.4387], ["C", 0.3333, 0.6667, 0.4387], ["C", 0.3333, 0.1667, 0.4387], ["C", 0.5, 0.5, 0.4387], ["C", 0.6667, 0.8333, 0.4387], ["C", 0.5, 1.0, 0.4387], ["C", 0.6667, 0.3333, 0.4387], ["C", 0.8333, 0.6667, 0.4387], ["C", 0.8333, 0.1667, 0.4387], ["Si", 1.0, 0.5, 0.3955], ["Si", 0.1667, 0.8333, 0.3955], ["Si", 0.0, 0.0, 0.3955], ["Si", 0.1667, 0.3333, 0.3955], ["Si", 0.3333, 0.6667, 0.3955], ["Si", 0.3333, 0.1667, 0.3955], ["Si", 0.5, 0.5, 0.3955], ["Si", 0.6667, 0.8333, 0.3955], ["Si", 0.5, 1.0, 0.3955], ["Si", 0.6667, 0.3333, 0.3955], ["Si", 0.8333, 0.6667, 0.3955], ["Si", 0.8333, 0.1667, 0.3955], ["C", 0.1667, 0.6667, 0.3811], ["C", 0.3333, 0.0, 0.3811], ["C", 0.1667, 0.1667, 0.3811], ["C", 0.3333, 0.5, 0.3811], ["C", 0.5, 0.8333, 0.3811], ["C", 0.5, 0.3333, 0.3811], ["C", 0.6667, 0.6667, 0.3811], ["C", 0.8333, 0.0, 0.3811], ["C", 0.6667, 0.1667, 0.3811], ["C", 0.8333, 0.5, 0.3811], ["C", 0.0, 0.8333, 0.3811], ["C", 0.0, 0.3333, 0.3811], ["H", 0.1667, 0.6667, 0.3567], ["H", 0.3333, 0.0, 0.3567], ["H", 0.1667, 0.1667, 0.3567], ["H", 0.3333, 0.5, 0.3567], ["H", 0.5, 0.8333, 0.3567], ["H", 0.5, 0.3333, 0.3567], ["H", 0.6667, 0.6667, 0.3567], ["H", 0.8333, 0.0, 0.3567], ["H", 0.6667, 0.1667, 0.3567], ["H", 0.8333, 0.5, 0.3567], ["H", 0.0, 0.8333, 0.3567], ["H", 0.0, 0.3333, 0.3567], ["Si", 0.0007, 0.4996, 0.9992], ["Si", 0.1657, 0.8303, 0.9984], ["Si", 0.0065, 0.0058, 0.0014], ["Si", 0.1673, 0.3385, 0.0008], ["Si", 0.3396, 0.6697, 0.9994], ["Si", 0.3356, 0.1691, 0.008], ["Si", 0.5018, 0.505, 0.9989], ["Si", 0.6703, 0.835, 0.9997], ["Si", 0.5054, 0.0044, 0.9971], ["Si", 0.6708, 0.3341, 0.998], ["Si", 0.837, 0.672, 0.9975], ["Si", 0.8355, 0.1694, 1.0], ["C", 0.1696, 0.6672, 0.0133], ["C", 0.3339, 0.9993, 0.0129], ["C", 0.1706, 0.1723, 0.0154], ["C", 0.3358, 0.5027, 0.0143], ["C", 0.504, 0.8378, 0.0136], ["C", 0.5036, 0.3371, 0.0131], ["C", 0.6696, 0.6684, 0.0138], ["C", 0.8362, 0.002, 0.0142], ["C", 0.6679, 0.1682, 0.0138], ["C", 0.8348, 0.5029, 0.0129], ["C", 0.0042, 0.8361, 0.0139], ["C", 0.0004, 0.3354, 0.015], ["Si", 0.1667, 0.6664, 0.0569], ["Si", 0.3332, 0.9988, 0.0576], ["Si", 0.1668, 0.1676, 0.0587], ["Si", 0.3339, 0.5014, 0.0573], ["Si", 0.5012, 0.8344, 0.0569], ["Si", 0.5015, 0.3349, 0.0578], ["Si", 0.6674, 0.6672, 0.057], ["Si", 0.833, 0.9998, 0.0573], ["Si", 0.6671, 0.1667, 0.0569], ["Si", 0.8338, 0.5005, 0.0565], ["Si", 0.0002, 0.8329, 0.0571], ["Si", 0.9997, 0.3342, 0.0576], ["C", 0.1667, 0.5, 0.0717], ["C", 0.3333, 0.8333, 0.0717], ["C", 0.1667, 1.0, 0.0717], ["C", 0.3333, 0.3333, 0.0717], ["C", 0.5, 0.6667, 0.0717], ["C", 0.5, 0.1667, 0.0717], ["C", 0.6667, 0.5, 0.0717], ["C", 0.8333, 0.8333, 0.0717], ["C", 0.6667, 1.0, 0.0717], ["C", 0.8333, 0.3333, 0.0717], ["C", 0.0, 0.6667, 0.0717], ["C", 0.0, 0.1667, 0.0717], ["Si", 0.1667, 0.5, 0.1149], ["Si", 0.3333, 0.8333, 0.1149], ["Si", 0.1667, 1.0, 0.1149], ["Si", 0.3333, 0.3333, 0.1149], ["Si", 0.5, 0.6667, 0.1149], ["Si", 0.5, 0.1667, 0.1149], ["Si", 0.6667, 0.5, 0.1149], ["Si", 0.8333, 0.8333, 0.1149], ["Si", 0.6667, 1.0, 0.1149], ["Si", 0.8333, 0.3333, 0.1149], ["Si", 0.0, 0.6667, 0.1149], ["Si", 0.0, 0.1667, 0.1149], ["C", 0.1667, 0.6667, 0.1293], ["C", 0.3333, 0.0, 0.1293], ["C", 0.1667, 0.1667, 0.1293], ["C", 0.3333, 0.5, 0.1293], ["C", 0.5, 0.8333, 0.1293], ["C", 0.5, 0.3333, 0.1293], ["C", 0.6667, 0.6667, 0.1293], ["C", 0.8333, 0.0, 0.1293], ["C", 0.6667, 0.1667, 0.1293], ["C", 0.8333, 0.5, 0.1293], ["C", 0.0, 0.8333, 0.1293], ["C", 0.0, 0.3333, 0.1293], ["Si", 0.1667, 0.6667, 0.1724], ["Si", 0.3333, 0.0, 0.1724], ["Si", 0.1667, 0.1667, 0.1724], ["Si", 0.3333, 0.5, 0.1724], ["Si", 0.5, 0.8333, 0.1724], ["Si", 0.5, 0.3333, 0.1724], ["Si", 0.6667, 0.6667, 0.1724], ["Si", 0.8333, 0.0, 0.1724], ["Si", 0.6667, 0.1667, 0.1724], ["Si", 0.8333, 0.5, 0.1724], ["Si", 0.0, 0.8333, 0.1724], ["Si", 0.0, 0.3333, 0.1724], ["C", 1.0, 0.5, 0.1866], ["C", 0.1667, 0.8333, 0.1866], ["C", 0.0, 0.0, 0.1866], ["C", 0.1667, 0.3333, 0.1866], ["C", 0.3333, 0.6667, 0.1866], ["C", 0.3333, 0.1667, 0.1866], ["C", 0.5, 0.5, 0.1866], ["C", 0.6667, 0.8333, 0.1866], ["C", 0.5, 1.0, 0.1866], ["C", 0.6667, 0.3333, 0.1866], ["C", 0.8333, 0.6667, 0.1866], ["C", 0.8333, 0.1667, 0.1866], ["Si", 1.0, 0.5, 0.2298], ["Si", 0.1667, 0.8333, 0.2298], ["Si", 0.0, 0.0, 0.2298], ["Si", 0.1667, 0.3333, 0.2298], ["Si", 0.3333, 0.6667, 0.2298], ["Si", 0.3333, 0.1667, 0.2298], ["Si", 0.5, 0.5, 0.2298], ["Si", 0.6667, 0.8333, 0.2298], ["Si", 0.5, 1.0, 0.2298], ["Si", 0.6667, 0.3333, 0.2298], ["Si", 0.8333, 0.6667, 0.2298], ["Si", 0.8333, 0.1667, 0.2298], ["C", 0.1667, 0.6667, 0.2442], ["C", 0.3333, 0.0, 0.2442], ["C", 0.1667, 0.1667, 0.2442], ["C", 0.3333, 0.5, 0.2442], ["C", 0.5, 0.8333, 0.2442], ["C", 0.5, 0.3333, 0.2442], ["C", 0.6667, 0.6667, 0.2442], ["C", 0.8333, 0.0, 0.2442], ["C", 0.6667, 0.1667, 0.2442], ["C", 0.8333, 0.5, 0.2442], ["C", 0.0, 0.8333, 0.2442], ["C", 0.0, 0.3333, 0.2442], ["H", 0.1667, 0.6667, 0.2686], ["H", 0.3333, 0.0, 0.2686], ["H", 0.1667, 0.1667, 0.2686], ["H", 0.3333, 0.5, 0.2686], ["H", 0.5, 0.8333, 0.2686], ["H", 0.5, 0.3333, 0.2686], ["H", 0.6667, 0.6667, 0.2686], ["H", 0.8333, 0.0, 0.2686], ["H", 0.6667, 0.1667, 0.2686], ["H", 0.8333, 0.5, 0.2686], ["H", 0.0, 0.8333, 0.2686], ["H", 0.0, 0.3333, 0.2686], ["Hf", 0.1267, 0.3568, 0.8195], ["O", 0.8103, 0.6564, 0.6637], ["O", 0.3785, 0.9914, 0.9025], ["O", 0.9883, 0.9867, 0.6625], ["O", 0.5746, 0.6669, 0.7297], ["Hf", 0.6565, 0.5069, 0.6929], ["O", 0.9548, 0.2916, 0.85], ["O", 0.9986, 0.4944, 0.9612], ["O", 0.7135, 0.7995, 0.9049], ["O", 0.7092, 0.0194, 0.8434], ["Zr", 0.2129, 0.5547, 0.8828], ["O", 0.6786, 0.3266, 0.8355], ["O", 0.7773, 0.6137, 0.7303], ["O", 0.718, 0.2286, 0.8969], ["Zr", 0.8347, 0.0035, 0.6926], ["O", 0.1591, 0.7221, 0.9025], ["O", 0.9037, 0.9164, 0.724], ["O", 0.5608, 0.5191, 0.7857], ["O", 0.5401, 0.5388, 0.8964], ["N", 0.9841, 0.4825, 0.7242], ["O", 0.8713, 0.5934, 0.8463], ["O", 0.3437, 0.0446, 0.72], ["Zr", 0.8777, 0.8841, 0.9366], ["O", 0.1546, 0.3325, 0.9643], ["O", 0.8792, 0.8751, 0.8514], ["O", 0.843, 0.1774, 0.9629], ["Zr", 0.1369, 0.9671, 0.6943], ["Hf", 0.9699, 0.6273, 0.9303], ["Zr", 0.8289, 0.2729, 0.7581], ["Zr", 0.1831, 0.9357, 0.8827], ["O", 0.8823, 0.9692, 0.7807], ["Hf", 0.5624, 0.1825, 0.927], ["O", 0.8164, 0.4382, 0.7783], ["Zr", 0.873, 0.3403, 0.6894], ["O", 0.3668, 0.804, 0.715], ["O", 0.0072, 0.4485, 0.9026], ["Hf", 0.3454, 0.3364, 0.8891], ["N", 0.096, 0.7897, 0.7217], ["Hf", 0.0446, 0.1294, 0.7544], ["O", 0.6383, 0.9336, 0.712], ["Hf", 0.5285, 0.6607, 0.9306], ["O", 0.5047, 0.0147, 0.6626], ["O", 0.1563, 0.332, 0.6605], ["Hf", 0.3397, 0.833, 0.9338], ["O", 0.2175, 0.3975, 0.9088], ["Hf", 0.4625, 0.6054, 0.8222], ["N", 0.8581, 0.6979, 0.9587], ["Hf", 0.4841, 0.7147, 0.6956], ["Zr", 0.5885, 0.9493, 0.8069], ["O", 0.473, 0.3789, 0.7198], ["N", 0.1625, 0.8824, 0.8376], ["O", 0.6876, 0.3572, 0.6654], ["O", 0.9347, 0.1053, 0.9078], ["Hf", 0.7244, 0.5032, 0.8129], ["Zr", 0.8967, 0.0768, 0.862], ["O", 0.1375, 0.9973, 0.7726], ["Zr", 0.303, 0.338, 0.69], ["O", 0.6636, 0.3251, 0.9614], ["O", 0.8687, 0.716, 0.7879], ["Hf", 0.8319, 0.3868, 0.8681], ["Zr", 0.7494, 0.7725, 0.7597], ["O", 0.8042, 0.5248, 0.9009], ["O", 0.3062, 0.1584, 0.6637], ["O", 0.1507, 0.1501, 0.7128], ["O", 0.6873, 0.2318, 0.7181], ["O", 0.4205, 0.7659, 0.8348], ["O", 0.9985, 0.2768, 0.7792], ["O", 0.325, 0.6738, 0.662], ["Zr", 0.3988, 0.4694, 0.7552], ["O", 0.1291, 0.5548, 0.8395], ["N", 0.4959, 0.5158, 0.6664], ["O", 0.6359, 0.6027, 0.8399], ["N", 0.0082, 0.5115, 0.6628], ["O", 0.0579, 0.1353, 0.8267], ["O", 0.1678, 0.813, 0.9604], ["O", 0.3874, 0.9194, 0.7911], ["N", 0.4933, 0.0052, 0.9585], ["Zr", 0.1531, 0.6562, 0.6949], ["O", 0.3589, 0.6797, 0.9618], ["Hf", 0.2295, 0.7527, 0.8194], ["O", 0.8381, 0.163, 0.6613], ["O", 0.242, 0.2794, 0.7674], ["Zr", 0.2511, 0.9127, 0.7572], ["O", 0.3058, 0.5091, 0.7142], ["O", 0.024, 0.0279, 0.9647], ["O", 0.4997, 0.514, 0.9622], ["Hf", 0.7591, 0.6674, 0.8777], ["Zr", 0.0098, 0.9225, 0.8145], ["O", 0.2004, 0.1269, 0.8799], ["O", 0.5991, 0.7825, 0.7896], ["O", 0.447, 0.2673, 0.9154], ["Hf", 0.5191, 0.0342, 0.7063], ["O", 0.9134, 0.1842, 0.7214], ["O", 0.1264, 0.71, 0.7793], ["O", 0.2996, 0.5285, 0.7907], ["N", 0.3062, 0.4417, 0.8498], ["O", 0.6681, 0.0967, 0.774], ["Hf", 0.9474, 0.6183, 0.7508], ["O", 0.1677, 0.8333, 0.6627], ["Zr", 0.0027, 0.2918, 0.9332], ["O", 0.3981, 0.7105, 0.9048], ["O", 0.6634, 0.8357, 0.6629], ["O", 0.6774, 0.8294, 0.9617], ["O", 0.9767, 0.8176, 0.9044]]}, "structure_after_r2scan": {"lattice_angstrom": [[9.228, 5.328, 0.0], [-9.228, 5.328, 0.0], [0.0, 0.0, 43.829]], "sites_fractional": [["Si", 0.9995, 0.5007, 0.6245], ["Si", 0.165, 0.8305, 0.6248], ["Si", 0.9971, 0.9961, 0.6247], ["Si", 0.1616, 0.3319, 0.624], ["Si", 0.3287, 0.6651, 0.6247], ["Si", 0.3274, 0.1638, 0.6263], ["Si", 0.4971, 0.503, 0.6272], ["Si", 0.6631, 0.8298, 0.6251], ["Si", 0.4986, 0.001, 0.6253], ["Si", 0.6683, 0.3365, 0.6265], ["Si", 0.8277, 0.6632, 0.6267], ["Si", 0.8327, 0.1643, 0.6235], ["C", 0.1655, 0.6668, 0.6101], ["C", 0.3314, 0.9996, 0.6115], ["C", 0.163, 0.1642, 0.6107], ["C", 0.3309, 0.4995, 0.611], ["C", 0.498, 0.8332, 0.6114], ["C", 0.4979, 0.3329, 0.6133], ["C", 0.6639, 0.6655, 0.6111], ["C", 0.8307, 0.9966, 0.6109], ["C", 0.666, 0.168, 0.6117], ["C", 0.8315, 0.5002, 0.611], ["C", 0.9971, 0.8297, 0.6116], ["C", 0.9966, 0.332, 0.6099], ["Si", 0.1664, 0.6667, 0.5675], ["Si", 0.3329, 1.0, 0.5681], ["Si", 0.166, 0.1659, 0.5678], ["Si", 0.3334, 0.5001, 0.568], ["Si", 0.4995, 0.8331, 0.568], ["Si", 0.4997, 0.3335, 0.5688], ["Si", 0.6659, 0.6661, 0.5681], ["Si", 0.833, 0.9991, 0.5676], ["Si", 0.6666, 0.1675, 0.568], ["Si", 0.8327, 0.5, 0.5681], ["Si", 0.9992, 0.8321, 0.5681], ["Si", 0.9993, 0.3332, 0.5674], ["C", 0.1667, 0.5, 0.5536], ["C", 0.3333, 0.8333, 0.5536], ["C", 0.1667, 1.0, 0.5536], ["C", 0.3333, 0.3333, 0.5536], ["C", 0.5, 0.6667, 0.5536], ["C", 0.5, 0.1667, 0.5536], ["C", 0.6667, 0.5, 0.5536], ["C", 0.8333, 0.8333, 0.5536], ["C", 0.6667, 1.0, 0.5536], ["C", 0.8333, 0.3333, 0.5536], ["C", 0.0, 0.6667, 0.5536], ["C", 0.0, 0.1667, 0.5536], ["Si", 0.1667, 0.5, 0.5104], ["Si", 0.3333, 0.8333, 0.5104], ["Si", 0.1667, 1.0, 0.5104], ["Si", 0.3333, 0.3333, 0.5104], ["Si", 0.5, 0.6667, 0.5104], ["Si", 0.5, 0.1667, 0.5104], ["Si", 0.6667, 0.5, 0.5104], ["Si", 0.8333, 0.8333, 0.5104], ["Si", 0.6667, 1.0, 0.5104], ["Si", 0.8333, 0.3333, 0.5104], ["Si", 0.0, 0.6667, 0.5104], ["Si", 0.0, 0.1667, 0.5104], ["C", 0.1667, 0.6667, 0.496], ["C", 0.3333, 0.0, 0.496], ["C", 0.1667, 0.1667, 0.496], ["C", 0.3333, 0.5, 0.496], ["C", 0.5, 0.8333, 0.496], ["C", 0.5, 0.3333, 0.496], ["C", 0.6667, 0.6667, 0.496], ["C", 0.8333, 0.0, 0.496], ["C", 0.6667, 0.1667, 0.496], ["C", 0.8333, 0.5, 0.496], ["C", 0.0, 0.8333, 0.496], ["C", 0.0, 0.3333, 0.496], ["Si", 0.1667, 0.6667, 0.4529], ["Si", 0.3333, 0.0, 0.4529], ["Si", 0.1667, 0.1667, 0.4529], ["Si", 0.3333, 0.5, 0.4529], ["Si", 0.5, 0.8333, 0.4529], ["Si", 0.5, 0.3333, 0.4529], ["Si", 0.6667, 0.6667, 0.4529], ["Si", 0.8333, 0.0, 0.4529], ["Si", 0.6667, 0.1667, 0.4529], ["Si", 0.8333, 0.5, 0.4529], ["Si", 0.0, 0.8333, 0.4529], ["Si", 0.0, 0.3333, 0.4529], ["C", 1.0, 0.5, 0.4387], ["C", 0.1667, 0.8333, 0.4387], ["C", 0.0, 0.0, 0.4387], ["C", 0.1667, 0.3333, 0.4387], ["C", 0.3333, 0.6667, 0.4387], ["C", 0.3333, 0.1667, 0.4387], ["C", 0.5, 0.5, 0.4387], ["C", 0.6667, 0.8333, 0.4387], ["C", 0.5, 1.0, 0.4387], ["C", 0.6667, 0.3333, 0.4387], ["C", 0.8333, 0.6667, 0.4387], ["C", 0.8333, 0.1667, 0.4387], ["Si", 1.0, 0.5, 0.3955], ["Si", 0.1667, 0.8333, 0.3955], ["Si", 0.0, 0.0, 0.3955], ["Si", 0.1667, 0.3333, 0.3955], ["Si", 0.3333, 0.6667, 0.3955], ["Si", 0.3333, 0.1667, 0.3955], ["Si", 0.5, 0.5, 0.3955], ["Si", 0.6667, 0.8333, 0.3955], ["Si", 0.5, 1.0, 0.3955], ["Si", 0.6667, 0.3333, 0.3955], ["Si", 0.8333, 0.6667, 0.3955], ["Si", 0.8333, 0.1667, 0.3955], ["C", 0.1667, 0.6667, 0.3811], ["C", 0.3333, 0.0, 0.3811], ["C", 0.1667, 0.1667, 0.3811], ["C", 0.3333, 0.5, 0.3811], ["C", 0.5, 0.8333, 0.3811], ["C", 0.5, 0.3333, 0.3811], ["C", 0.6667, 0.6667, 0.3811], ["C", 0.8333, 0.0, 0.3811], ["C", 0.6667, 0.1667, 0.3811], ["C", 0.8333, 0.5, 0.3811], ["C", 0.0, 0.8333, 0.3811], ["C", 0.0, 0.3333, 0.3811], ["H", 0.1667, 0.6667, 0.3567], ["H", 0.3333, 0.0, 0.3567], ["H", 0.1667, 0.1667, 0.3567], ["H", 0.3333, 0.5, 0.3567], ["H", 0.5, 0.8333, 0.3567], ["H", 0.5, 0.3333, 0.3567], ["H", 0.6667, 0.6667, 0.3567], ["H", 0.8333, 0.0, 0.3567], ["H", 0.6667, 0.1667, 0.3567], ["H", 0.8333, 0.5, 0.3567], ["H", 0.0, 0.8333, 0.3567], ["H", 0.0, 0.3333, 0.3567], ["Si", 0.0004, 0.4975, 0.9994], ["Si", 0.1656, 0.8282, 0.9985], ["Si", 0.0054, 0.003, 0.0015], ["Si", 0.1664, 0.3357, 0.0009], ["Si", 0.3393, 0.6675, 0.9997], ["Si", 0.335, 0.1672, 0.0075], ["Si", 0.5009, 0.5024, 0.9993], ["Si", 0.6698, 0.8325, 0.9997], ["Si", 0.5046, 0.0021, 0.9974], ["Si", 0.6697, 0.3317, 0.9983], ["Si", 0.8365, 0.6694, 0.9976], ["Si", 0.8348, 0.1674, 0.0], ["C", 0.1693, 0.6652, 0.0135], ["C", 0.3335, 0.9978, 0.013], ["C", 0.17, 0.17, 0.0155], ["C", 0.3348, 0.5003, 0.0145], ["C", 0.504, 0.8358, 0.0137], ["C", 0.503, 0.3349, 0.0135], ["C", 0.6691, 0.6662, 0.014], ["C", 0.8356, 0.0002, 0.0142], ["C", 0.6676, 0.1663, 0.014], ["C", 0.8344, 0.5008, 0.013], ["C", 0.0038, 0.8341, 0.014], ["C", 1.0, 0.3335, 0.0151], ["Si", 0.1666, 0.6658, 0.0568], ["Si", 0.333, 0.9987, 0.0576], ["Si", 0.1668, 0.1673, 0.0586], ["Si", 0.3335, 0.5008, 0.0573], ["Si", 0.5014, 0.8342, 0.0568], ["Si", 0.5011, 0.3343, 0.0578], ["Si", 0.6673, 0.6668, 0.0569], ["Si", 0.8328, 0.9994, 0.0572], ["Si", 0.6671, 0.1663, 0.0569], ["Si", 0.8335, 0.5, 0.0565], ["Si", 0.0002, 0.8325, 0.057], ["Si", 0.9996, 0.3339, 0.0575], ["C", 0.1667, 0.5, 0.0717], ["C", 0.3333, 0.8333, 0.0717], ["C", 0.1667, 1.0, 0.0717], ["C", 0.3333, 0.3333, 0.0717], ["C", 0.5, 0.6667, 0.0717], ["C", 0.5, 0.1667, 0.0717], ["C", 0.6667, 0.5, 0.0717], ["C", 0.8333, 0.8333, 0.0717], ["C", 0.6667, 1.0, 0.0717], ["C", 0.8333, 0.3333, 0.0717], ["C", 0.0, 0.6667, 0.0717], ["C", 0.0, 0.1667, 0.0717], ["Si", 0.1667, 0.5, 0.1149], ["Si", 0.3333, 0.8333, 0.1149], ["Si", 0.1667, 1.0, 0.1149], ["Si", 0.3333, 0.3333, 0.1149], ["Si", 0.5, 0.6667, 0.1149], ["Si", 0.5, 0.1667, 0.1149], ["Si", 0.6667, 0.5, 0.1149], ["Si", 0.8333, 0.8333, 0.1149], ["Si", 0.6667, 1.0, 0.1149], ["Si", 0.8333, 0.3333, 0.1149], ["Si", 0.0, 0.6667, 0.1149], ["Si", 0.0, 0.1667, 0.1149], ["C", 0.1667, 0.6667, 0.1293], ["C", 0.3333, 0.0, 0.1293], ["C", 0.1667, 0.1667, 0.1293], ["C", 0.3333, 0.5, 0.1293], ["C", 0.5, 0.8333, 0.1293], ["C", 0.5, 0.3333, 0.1293], ["C", 0.6667, 0.6667, 0.1293], ["C", 0.8333, 0.0, 0.1293], ["C", 0.6667, 0.1667, 0.1293], ["C", 0.8333, 0.5, 0.1293], ["C", 0.0, 0.8333, 0.1293], ["C", 0.0, 0.3333, 0.1293], ["Si", 0.1667, 0.6667, 0.1724], ["Si", 0.3333, 0.0, 0.1724], ["Si", 0.1667, 0.1667, 0.1724], ["Si", 0.3333, 0.5, 0.1724], ["Si", 0.5, 0.8333, 0.1724], ["Si", 0.5, 0.3333, 0.1724], ["Si", 0.6667, 0.6667, 0.1724], ["Si", 0.8333, 0.0, 0.1724], ["Si", 0.6667, 0.1667, 0.1724], ["Si", 0.8333, 0.5, 0.1724], ["Si", 0.0, 0.8333, 0.1724], ["Si", 0.0, 0.3333, 0.1724], ["C", 1.0, 0.5, 0.1866], ["C", 0.1667, 0.8333, 0.1866], ["C", 0.0, 0.0, 0.1866], ["C", 0.1667, 0.3333, 0.1866], ["C", 0.3333, 0.6667, 0.1866], ["C", 0.3333, 0.1667, 0.1866], ["C", 0.5, 0.5, 0.1866], ["C", 0.6667, 0.8333, 0.1866], ["C", 0.5, 1.0, 0.1866], ["C", 0.6667, 0.3333, 0.1866], ["C", 0.8333, 0.6667, 0.1866], ["C", 0.8333, 0.1667, 0.1866], ["Si", 1.0, 0.5, 0.2298], ["Si", 0.1667, 0.8333, 0.2298], ["Si", 0.0, 0.0, 0.2298], ["Si", 0.1667, 0.3333, 0.2298], ["Si", 0.3333, 0.6667, 0.2298], ["Si", 0.3333, 0.1667, 0.2298], ["Si", 0.5, 0.5, 0.2298], ["Si", 0.6667, 0.8333, 0.2298], ["Si", 0.5, 1.0, 0.2298], ["Si", 0.6667, 0.3333, 0.2298], ["Si", 0.8333, 0.6667, 0.2298], ["Si", 0.8333, 0.1667, 0.2298], ["C", 0.1667, 0.6667, 0.2442], ["C", 0.3333, 0.0, 0.2442], ["C", 0.1667, 0.1667, 0.2442], ["C", 0.3333, 0.5, 0.2442], ["C", 0.5, 0.8333, 0.2442], ["C", 0.5, 0.3333, 0.2442], ["C", 0.6667, 0.6667, 0.2442], ["C", 0.8333, 0.0, 0.2442], ["C", 0.6667, 0.1667, 0.2442], ["C", 0.8333, 0.5, 0.2442], ["C", 0.0, 0.8333, 0.2442], ["C", 0.0, 0.3333, 0.2442], ["H", 0.1667, 0.6667, 0.2686], ["H", 0.3333, 0.0, 0.2686], ["H", 0.1667, 0.1667, 0.2686], ["H", 0.3333, 0.5, 0.2686], ["H", 0.5, 0.8333, 0.2686], ["H", 0.5, 0.3333, 0.2686], ["H", 0.6667, 0.6667, 0.2686], ["H", 0.8333, 0.0, 0.2686], ["H", 0.6667, 0.1667, 0.2686], ["H", 0.8333, 0.5, 0.2686], ["H", 0.0, 0.8333, 0.2686], ["H", 0.0, 0.3333, 0.2686], ["Hf", 0.12, 0.3445, 0.8199], ["O", 0.8078, 0.6493, 0.6638], ["O", 0.3774, 0.9853, 0.9026], ["O", 0.9876, 0.9826, 0.6627], ["O", 0.5646, 0.6643, 0.7319], ["Hf", 0.6543, 0.4987, 0.6925], ["O", 0.9477, 0.2766, 0.8502], ["O", 0.9978, 0.4917, 0.9615], ["O", 0.7117, 0.7898, 0.9051], ["O", 0.702, 0.0042, 0.8447], ["Zr", 0.2122, 0.5474, 0.8828], ["O", 0.6709, 0.3145, 0.8362], ["O", 0.7691, 0.6065, 0.7304], ["O", 0.7152, 0.2227, 0.8977], ["Zr", 0.8322, 0.997, 0.6925], ["O", 0.1576, 0.7141, 0.9029], ["O", 0.898, 0.9099, 0.7245], ["O", 0.5504, 0.5055, 0.7868], ["O", 0.5377, 0.5281, 0.8974], ["N", 0.9783, 0.4759, 0.7242], ["O", 0.8648, 0.5797, 0.8461], ["O", 0.3395, 0.0373, 0.7203], ["Zr", 0.8772, 0.878, 0.9365], ["O", 0.1516, 0.3267, 0.9645], ["O", 0.876, 0.8628, 0.8515], ["O", 0.841, 0.1743, 0.963], ["Zr", 0.1364, 0.9615, 0.6942], ["Hf", 0.9671, 0.6199, 0.9304], ["Zr", 0.8235, 0.2629, 0.7583], ["Zr", 0.1818, 0.9262, 0.8826], ["O", 0.8797, 0.962, 0.7812], ["Hf", 0.559, 0.1775, 0.9278], ["O", 0.8117, 0.4285, 0.7784], ["Zr", 0.8708, 0.3334, 0.6894], ["O", 0.3625, 0.7975, 0.715], ["O", 0.0057, 0.4392, 0.9025], ["Hf", 0.341, 0.3262, 0.8896], ["N", 0.09, 0.7817, 0.7218], ["Hf", 0.0408, 0.1207, 0.7546], ["O", 0.6352, 0.929, 0.7119], ["Hf", 0.5269, 0.6537, 0.9309], ["O", 0.5029, 0.0114, 0.6626], ["O", 0.1559, 0.3279, 0.6608], ["Hf", 0.3383, 0.8275, 0.934], ["O", 0.218, 0.3914, 0.9094], ["Hf", 0.4575, 0.5943, 0.8224], ["N", 0.8571, 0.6927, 0.9588], ["Hf", 0.4815, 0.7081, 0.6958], ["Zr", 0.5809, 0.9391, 0.8081], ["O", 0.471, 0.3755, 0.7199], ["N", 0.158, 0.8689, 0.8376], ["O", 0.6847, 0.3501, 0.6653], ["O", 0.9334, 0.0967, 0.908], ["Hf", 0.7167, 0.4902, 0.813], ["Zr", 0.8918, 0.0636, 0.8623], ["O", 0.135, 0.9888, 0.773], ["Zr", 0.3003, 0.3316, 0.6903], ["O", 0.661, 0.3211, 0.9617], ["O", 0.8608, 0.7061, 0.7884], ["Hf", 0.8286, 0.3763, 0.868], ["Zr", 0.7452, 0.7668, 0.76], ["O", 0.8021, 0.5154, 0.9011], ["O", 0.3062, 0.1557, 0.6639], ["O", 0.1473, 0.1429, 0.7129], ["O", 0.6842, 0.2242, 0.7182], ["O", 0.4114, 0.7517, 0.8358], ["O", 0.9933, 0.267, 0.7795], ["O", 0.3233, 0.6697, 0.6623], ["Zr", 0.3929, 0.4622, 0.7555], ["O", 0.1192, 0.5401, 0.8397], ["N", 0.4938, 0.51, 0.6669], ["O", 0.6283, 0.5877, 0.8408], ["N", 0.0054, 0.5043, 0.6631], ["O", 0.0539, 0.124, 0.8271], ["O", 0.1683, 0.8097, 0.9607], ["O", 0.3802, 0.9041, 0.7911], ["N", 0.4904, 0.0008, 0.9587], ["Zr", 0.1491, 0.6499, 0.6949], ["O", 0.3589, 0.6772, 0.9622], ["Hf", 0.2214, 0.7371, 0.8189], ["O", 0.8364, 0.1573, 0.6615], ["O", 0.2373, 0.2714, 0.7677], ["Zr", 0.2471, 0.9027, 0.7572], ["O", 0.3003, 0.5021, 0.7142], ["O", 0.0208, 0.0221, 0.9648], ["O", 0.4986, 0.5092, 0.9627], ["Hf", 0.7547, 0.6558, 0.8779], ["Zr", 0.0058, 0.9113, 0.8144], ["O", 0.1966, 0.1162, 0.8802], ["O", 0.5984, 0.7757, 0.7914], ["O", 0.4357, 0.2551, 0.9175], ["Hf", 0.5152, 0.0275, 0.7062], ["O", 0.9105, 0.1765, 0.7219], ["O", 0.1176, 0.6995, 0.7791], ["O", 0.2932, 0.5195, 0.7914], ["N", 0.3004, 0.4321, 0.8504], ["O", 0.6654, 0.0886, 0.7756], ["Hf", 0.9398, 0.6098, 0.7508], ["O", 0.1662, 0.8286, 0.6628], ["Zr", 0.0009, 0.2837, 0.9332], ["O", 0.3958, 0.702, 0.9052], ["O", 0.6613, 0.8297, 0.6631], ["O", 0.6781, 0.8252, 0.9617], ["O", 0.9755, 0.8091, 0.9047]]}, "definitions": "The barrier for holes is the channel's valence edge less the insulator's, and that for electrons is the insulator's conduction edge less the channel's. By our own rule, the glass's valence edge passes over one filled level for every 20 anions, which in oxides usually puts it 0.2 to 0.7 eV under the highest, and with nitrogen can put it further. Its conduction edge passes over up to as many empty levels that are spread over fewer than ten atoms.", "run_times": ["r²SCAN and HSE06 on the channel's crystal (8 atoms): 8 s on 16 vCPUs (Intel Xeon).", "melt, quench and vibrations of the glass with PET-MAD, 6 runs (99 atoms): 913 to 2,389 s each on 4 vCPUs (AMD EPYC, Intel Xeon).", "r²SCAN relaxation of the glass in the DFT code, 6 runs (99 atoms): 178 to 610 s each on 16 vCPUs (Intel Xeon).", "levels of the glass in the DFT code, once with HSE06 and twice with dielectric-dependent PBE0, 6 runs (99 atoms): 324 to 1,142 s each on 16 vCPUs (AMD EPYC, Intel Xeon).", "melt and quench of the insulator on the channel with PET-MAD, 10 runs (272 atoms): 1,339 to 4,068 s each on 16 vCPUs (AMD EPYC).", "r²SCAN relaxation of the stack in the DFT code, 10 runs (368 atoms): 256 to 518 s each on 16 vCPUs (Intel Xeon)."]}